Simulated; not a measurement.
{"material": "amorphous SiO₂/largely crystalline HfO₂ with an oxide layer of 50% Ta and 50% W, at 3.6×10¹⁴ cations/cm²", "family": "thinner and thicker dipole layers between amorphous silica and largely crystalline hafnia", "design": {"dopant": "W", "codopant": "Ta", "share": 50, "cations": 4}, "added_cations_1e14_per_cm2": {"Ta": 1.81, "W": 1.81}, "method": "Learned potentials made this structure. NEP89 quenched the two films, and PET-MAD relaxed them, and then, with every mass set to 25 u, melted the middle of the stack at 5000 K, held it at 3200 K for 4.5 ps, cooled it to 1400 K in 9 ps and then to 100 K, and relaxed it. r²SCAN at 500 eV (PAW, Γ point, dipole correction) then relaxed it for up to 12 steps, towards 0.12 eV/Å. Atoms tagged 0 stayed where the potentials put them, and those tagged 2 moved as one body. The undoped stacks' and crystalline oxides' values were calculated beforehand in the DFT code, with the same PAW files. A threshold shift is the vacuum step of a blank, which is the same stack with a layer of HfO₂, less this stack's. The blank's layer has as many cations as this one. What HSE06 adds to the blank is taken from a blank with eight. No cell was tested for whether bonds still join the silica to the hafnia.", "check_against_measurements": "At this dose the method failed its check. With La, Al and Y, mean shifts from the blank were 0.165 V off, where predicting no shift gives 0.166, though the three came out in the measured order. From the stack with no layer, which wasn't the check's zero, they were 0.05 V off. The measured values were interpolated or scaled from other doses, and the other elements and quantities are unchecked at this one. Measured with Ta alone, in other stacks: about +0.1 V from a cap of unknown dose (Sato et al., VLSI Symposium 2008). No measured shift was compared for W.", "limits": "There is no silicon channel, gate metal or fixed charge, and the layer was put at the interface by hand. The potentials have no explicit long-range electrostatics. PET-MAD's energies favour large dipoles more than r²SCAN's do, so it probably exaggerates differences between layers. The slab's free faces can set its gap. The melt's height is fixed by an assumed volume for each oxide, which the added thickness mostly repeats.", "note": "This is one small glass. Its step scatters from glass to glass by 0.6 to 1.2 V, depending on the layer, so only the mean of many is a prediction. A state's shares are as the DFT code divides it among the atoms, and another division would give other shares.", "zero_of_the_shifts": "The blank only adds HfO₂ to HfO₂, which should shift nothing, yet its vacuum step lies 0.21 ± 0.05 V from that of the stack with no layer, for an unknown cause. So the zero of these shifts is unsure by about that much, and those from the blank were mostly more negative than the measured ones. This layer's mean shift is negative from the blank and positive from the stack with no layer, so the calculation doesn't show which way it moves a threshold.", "threshold_shift_of_all_cells_V": {"mean": -0.165, "standard_error": 0.078, "cells": 126, "mean_from_the_stack_with_no_layer": 0.047}, "r2SCAN": {"vacuum_step_hafnia_less_silica_eV": -1.603, "slab_gap_eV": 3.068, "highest_filled_state_shares": {"O": 0.96, "Si": 0.0, "Hf": 0.04, "Ta": 0.0, "W": 0.0}, "lowest_empty_state_shares": {"O": 0.38, "Si": 0.01, "Hf": 0.05, "Ta": 0.02, "W": 0.54}, "threshold_shift_V": 0.543, "largest_force_left_eV_per_angstrom": 0.075, "dopants": {"Ta": {"effective_coordination_number": 4.87, "oxygen_bond_angstrom": 1.928, "share_of_its_oxygens_on_Si": 0.4, "share_of_its_oxygens_on_Hf": 0.5}, "W": {"effective_coordination_number": 4.59, "oxygen_bond_angstrom": 1.844, "share_of_its_oxygens_on_Si": 0.2, "share_of_its_oxygens_on_Hf": 0.7}}, "Si_O_Si_bridges": 42, "oxygens_on_one_Si": 12, "O_O_bonds": 0}, "structure_from_the_learned_potentials": {"cell_angstrom": [10.5, 10.5, 28.0], "elements": "O O Si O O O O Si Si O O Si O O O Si O O Si Si Si O O Si O O O Si O O Si Si O O O O O Si Si O O O Si Si O O Si O O Si O O O O O O O O O Si O Si Si O O O O Si Si O O Si Hf O O O Hf Hf O O O Hf O Hf O Hf Hf O O Hf Hf O O O O Hf O O O O Hf Hf O Hf Hf O O O O O O O O O Hf Hf Hf Hf O O O O O Hf O O Hf O O O O Hf O O O Hf Hf O O O Hf O O O Ta W O Ta W O O O O O O O O O O", "tags": "100010111010110001101101111100110011101101010001000101011110010100001000112212121111212222222122211212122112112211121222122111111112122211221221111111111111111", "positions_angstrom": [[9.431, 2.773, 10.054], [0.514, 7.755, 7.803], [7.578, 5.099, 5.842], [5.448, 2.96, 7.196], [9.874, 0.528, 11.179], [6.96, 9.418, 5.625], [9.829, 8.577, 11.047], [8.573, 3.248, 11.35], [2.628, 0.548, 9.283], [1.35, 4.02, 5.257], [1.587, 2.288, 16.495], [0.034, 3.964, 6.242], [1.248, 1.398, 9.476], [0.276, 6.412, 12.095], [3.249, 5.728, 5.488], [6.077, 6.374, 8.095], [7.47, 6.648, 5.268], [9.934, 6.28, 9.596], [10.157, 1.35, 9.799], [3.808, 7.034, 6.252], [6.124, 1.855, 11.804], [7.724, 2.068, 12.132], [5.039, 7.69, 5.423], [7.452, 9.141, 14.241], [1.824, 4.148, 11.2], [7.75, 10.007, 10.182], [6.138, 1.685, 10.168], [6.917, 5.794, 11.053], [6.71, 7.757, 7.529], [0.316, 5.029, 7.433], [6.445, 0.187, 9.535], [4.445, 9.925, 11.344], [4.504, 6.445, 7.626], [2.979, 3.756, 7.329], [5.349, 0.485, 12.244], [5.243, 9.678, 9.938], [8.189, 6.693, 11.438], [4.164, 3.02, 8.153], [9.692, 6.986, 11.025], [7.956, 9.574, 12.733], [4.05, 3.232, 5.005], [1.986, 5.836, 9.104], [5.555, 2.891, 5.59], [8.814, 9.8, 11.367], [9.461, 0.794, 8.436], [3.743, 1.508, 8.561], [9.966, 0.881, 6.906], [3.072, 0.139, 10.799], [0.534, 10.145, 6.594], [2.902, 4.169, 5.737], [2.411, 9.718, 8.333], [6.2, 6.259, 9.68], [6.595, 4.036, 5.077], [7.433, 4.279, 10.848], [0.008, 2.388, 6.63], [10.219, 7.651, 15.908], [4.292, 10.1, 16.863], [4.833, 5.004, 14.465], [4.197, 8.584, 12.171], [0.559, 6.25, 8.444], [9.084, 4.483, 5.676], [4.983, 3.406, 14.116], [1.488, 8.949, 7.247], [4.016, 3.951, 9.522], [8.576, 0.774, 6.096], [6.12, 1.372, 5.414], [6.996, 5.216, 7.377], [7.029, 0.372, 6.35], [2.871, 4.954, 10.135], [2.605, 8.134, 6.362], [6.599, 0.377, 7.975], [6.583, 7.89, 5.904], [3.243, 5.626, 15.675], [1.478, 4.94, 16.411], [6.515, 5.611, 22.987], [1.596, 0.363, 21.181], [10.291, 3.806, 16.016], [2.707, 9.11, 21.463], [7.247, 0.288, 17.506], [9.373, 3.861, 20.983], [0.074, 3.594, 18.226], [4.906, 3.869, 18.903], [6.71, 3.858, 17.948], [8.765, 0.219, 18.732], [4.073, 2.113, 22.951], [2.019, 3.854, 18.22], [0.121, 0.359, 22.568], [4.126, 0.363, 20.987], [9.322, 2.112, 22.942], [2.71, 2.112, 21.472], [7.957, 5.61, 21.459], [9.32, 5.615, 22.938], [6.517, 9.106, 22.988], [3.86, 4.208, 17.221], [1.264, 2.111, 22.995], [5.372, 0.357, 22.572], [4.124, 3.86, 20.988], [2.979, 9.187, 19.296], [9.585, 5.246, 14.626], [6.843, 3.858, 21.18], [6.992, 7.3, 18.783], [5.37, 7.358, 22.565], [2.949, 2.473, 19.274], [5.371, 3.859, 22.573], [7.959, 2.11, 21.465], [8.071, 5.707, 19.407], [8.709, 2.669, 16.633], [1.594, 3.861, 21.182], [8.199, 2.085, 19.357], [8.082, 8.959, 19.357], [9.371, 7.359, 20.976], [6.843, 0.359, 21.178], [3.878, 7.568, 14.636], [9.098, 5.232, 16.991], [10.491, 9.72, 15.78], [0.118, 3.86, 22.571], [4.217, 6.675, 12.774], [2.707, 5.612, 21.465], [1.263, 5.613, 22.989], [9.375, 0.364, 20.98], [5.889, 2.572, 15.169], [4.121, 7.358, 20.981], [6.516, 2.107, 22.991], [8.668, 3.949, 18.69], [0.661, 0.523, 14.448], [10.291, 10.425, 17.557], [3.758, 7.287, 18.874], [3.397, 0.314, 14.319], [2.703, 5.494, 19.308], [5.973, 6.046, 12.307], [5.384, 5.978, 18.967], [0.118, 7.36, 22.563], [5.3, 1.846, 18.439], [1.59, 7.361, 21.171], [4.073, 9.108, 22.938], [7.957, 9.109, 21.457], [6.762, 2.102, 16.883], [2.311, 5.588, 13.731], [6.841, 7.36, 21.17], [1.265, 9.107, 22.988], [4.554, 10.447, 18.857], [9.322, 9.111, 22.933], [4.072, 5.613, 22.943], [8.596, 9.792, 15.198], [0.88, 4.738, 12.703], [3.838, 9.354, 15.273], [3.463, 7.054, 16.996], [1.984, 1.82, 14.771], [8.828, 6.601, 15.663], [9.672, 3.947, 12.29], [2.099, 9.148, 15.736], [5.384, 3.088, 12.566], [7.518, 7.155, 16.893], [0.804, 3.249, 14.164], [5.442, 8.659, 18.86], [3.514, 6.022, 11.111], [5.898, 9.358, 14.674], [7.859, 7.481, 14.352], [3.433, 2.926, 14.275]]}, "structure_after_r2SCAN": {"cell_angstrom": [10.5, 10.5, 28.0], "elements": "O O Si O O O O Si Si O O Si O O O Si O O Si Si Si O O Si O O O Si O O Si Si O O O O O Si Si O O O Si Si O O Si O O Si O O O O O O O O O Si O Si Si O O O O Si Si O O Si Hf O O O Hf Hf O O O Hf O Hf O Hf Hf O O Hf Hf O O O O Hf O O O O Hf Hf O Hf Hf O O O O O O O O O Hf Hf Hf Hf O O O O O Hf O O Hf O O O O Hf O O O Hf Hf O O O Hf O O O Ta W O Ta W O O O O O O O O O O", "tags": "100010111010110001101101111100110011101101010001000101011110010100001000112212121111212222222122211212122112112211121222122111111112122211221221111111111111111", "positions_angstrom": [[9.528, 2.812, 10.05], [0.514, 7.755, 7.803], [7.578, 5.099, 5.842], [5.448, 2.96, 7.196], [9.966, 0.544, 11.145], [6.96, 9.418, 5.625], [9.961, 8.588, 10.973], [8.734, 3.276, 11.389], [2.642, 0.55, 9.27], [1.35, 4.02, 5.257], [1.953, 2.24, 16.446], [0.034, 3.964, 6.242], [1.279, 1.421, 9.421], [0.376, 6.438, 12.106], [3.249, 5.728, 5.488], [6.077, 6.374, 8.095], [7.47, 6.648, 5.268], [9.967, 6.25, 9.621], [10.202, 1.374, 9.768], [3.808, 7.034, 6.252], [6.284, 1.882, 11.794], [7.885, 2.064, 12.121], [5.039, 7.69, 5.423], [7.829, 9.039, 14.267], [1.932, 4.233, 11.209], [7.813, 9.996, 10.206], [6.272, 1.722, 10.16], [7.014, 5.832, 11.058], [6.71, 7.757, 7.529], [0.316, 5.029, 7.433], [6.53, 0.208, 9.54], [4.504, 10.016, 11.321], [4.504, 6.445, 7.626], [2.979, 3.756, 7.329], [5.444, 0.542, 12.218], [5.301, 9.733, 9.932], [8.26, 6.775, 11.453], [4.164, 3.02, 8.153], [9.781, 6.999, 11.036], [8.184, 9.553, 12.75], [4.05, 3.232, 5.005], [2.005, 5.85, 9.056], [5.555, 2.891, 5.59], [8.941, 9.797, 11.336], [9.461, 0.794, 8.436], [3.743, 1.508, 8.561], [9.966, 0.881, 6.906], [3.111, 0.193, 10.791], [0.534, 10.145, 6.594], [2.902, 4.169, 5.737], [2.411, 9.718, 8.333], [6.281, 6.242, 9.673], [6.595, 4.036, 5.077], [7.6, 4.334, 10.932], [0.008, 2.388, 6.63], [10.775, 7.634, 15.818], [4.8, 10.168, 16.897], [5.259, 4.976, 14.585], [4.23, 8.681, 12.138], [0.559, 6.25, 8.444], [9.084, 4.483, 5.676], [5.411, 3.405, 14.194], [1.488, 8.949, 7.247], [4.051, 3.966, 9.506], [8.576, 0.774, 6.096], [6.12, 1.372, 5.414], [6.996, 5.216, 7.377], [7.029, 0.372, 6.35], [2.918, 5.006, 10.09], [2.605, 8.134, 6.362], [6.599, 0.377, 7.975], [6.583, 7.89, 5.904], [3.73, 5.722, 15.651], [2.006, 4.976, 16.435], [7.174, 5.731, 22.984], [2.255, 0.483, 21.178], [10.867, 3.778, 16.023], [3.366, 9.23, 21.46], [7.665, 0.362, 17.641], [10.032, 3.981, 20.98], [0.628, 3.68, 18.219], [5.484, 3.99, 18.879], [7.287, 3.95, 17.904], [9.303, 0.331, 18.737], [4.732, 2.233, 22.948], [2.564, 4.049, 18.315], [0.779, 0.479, 22.565], [4.785, 0.484, 20.984], [9.98, 2.232, 22.94], [3.369, 2.232, 21.469], [8.616, 5.73, 21.456], [9.979, 5.735, 22.936], [7.175, 9.226, 22.985], [4.371, 4.343, 17.266], [1.923, 2.231, 22.992], [6.03, 0.477, 22.569], [4.782, 3.98, 20.985], [3.668, 9.302, 19.305], [10.236, 5.254, 14.579], [7.501, 3.978, 21.177], [7.635, 7.395, 18.794], [6.029, 7.478, 22.563], [3.522, 2.645, 19.285], [6.03, 3.979, 22.57], [8.618, 2.23, 21.462], [8.725, 5.812, 19.396], [9.264, 2.644, 16.653], [2.252, 3.981, 21.179], [8.777, 2.198, 19.37], [8.72, 9.053, 19.364], [10.029, 7.479, 20.973], [7.502, 0.479, 21.175], [4.1, 7.564, 14.557], [9.596, 5.21, 16.896], [10.926, 9.712, 15.755], [0.777, 3.98, 22.568], [4.263, 6.781, 12.633], [3.366, 5.732, 21.462], [1.921, 5.733, 22.986], [10.033, 0.484, 20.978], [6.47, 2.616, 15.128], [4.78, 7.478, 20.978], [7.174, 2.227, 22.989], [9.231, 4.039, 18.673], [1.124, 0.417, 14.38], [10.739, 10.492, 17.495], [4.408, 7.418, 18.849], [3.821, 0.207, 14.401], [3.294, 5.677, 19.322], [6.018, 6.08, 12.278], [6.014, 6.084, 18.962], [0.777, 7.48, 22.56], [5.838, 1.993, 18.399], [2.248, 7.481, 21.168], [4.732, 9.228, 22.935], [8.616, 9.229, 21.454], [7.308, 2.183, 16.869], [2.633, 5.592, 13.663], [7.5, 7.48, 21.167], [1.924, 9.227, 22.985], [5.263, 10.541, 18.81], [9.981, 9.231, 22.93], [4.73, 5.733, 22.94], [9.004, 9.698, 15.185], [1.037, 4.793, 12.774], [4.238, 9.286, 15.39], [4.194, 7.207, 16.933], [2.394, 1.774, 14.747], [9.368, 6.602, 15.613], [9.864, 3.9, 12.35], [2.515, 9.15, 15.915], [5.611, 3.126, 12.599], [8.21, 7.271, 16.908], [1.231, 3.189, 14.117], [6.098, 8.729, 18.832], [3.61, 6.143, 10.95], [6.282, 9.174, 14.737], [8.314, 7.384, 14.314], [3.919, 2.844, 14.506]]}, "run_times": ["melt and quench of 2 cells with the learned potential PET-MAD, 64 runs (159 atoms): 2,509 to 5,052 s each on 4 vCPUs (AMD EPYC, Intel Xeon).", "r²SCAN relaxation, 128 runs (159 atoms): 104 to 680 s each on 16 vCPUs (AMD EPYC, Intel Xeon).", "HSE06 single point, 4 runs (159 atoms): 399 to 726 s each on 16 vCPUs (AMD EPYC)."]}